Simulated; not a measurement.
{"formula": "La3Sc5O12", "space_group": "Ia-3d", "property": "spin–orbit splittings at the band edges", "method": {"name": "r²SCAN with spin–orbit coupling", "program": "dft", "known_error": "In our tests on 11 semiconductors with no atom heavier than tellurium, r²SCAN's split-off energies were typically 5% under the measured ones (in Carrier and Wei, arXiv:cond-mat/0403409), while its gaps are usually too narrow, and its spin splittings have had only one test against measurement (Sakano et al., arXiv:1205.3005)."}, "notes": ["The bands, and so the gap, were made self-consistent with spin–orbit coupling, with no atom moved.", "The crystal has an inversion, which with time reversal keeps every level twofold, so no band's spins are split.", "The remaining notes are on the crystal's structure and ground state.", "The gap in r²SCAN is typically 20 to 30% too narrow, by our tests."], "structure": {"cell": {"a": 13.16}, "sites": [["La", "24c", 0.125, 0, 0.25], ["Sc", "16a", 0, 0, 0], ["Sc", "24d", 0.375, 0, 0.25], ["O", "96h", 0.0269, 0.0541, 0.6503]], "relaxed_in": "r²SCAN", "starting_structure": "a calculated one from the Alexandria database"}, "values": {"r²SCAN_gap_without_the_coupling_eV": 4.17, "r²SCAN_gap_with_the_coupling_eV": 4.17, "valence_top_at": "Γ", "conduction_bottom_at": "Γ", "valence_spin_splitting_meV": 0, "valence_spin_splitting_coefficient_α_eV_Å": 0, "conduction_spin_splitting_meV": 0, "conduction_spin_splitting_coefficient_α_eV_Å": 0}, "ground_state": {"method": "r²SCAN", "program": "dft", "energy_above_hull_meV_per_atom": 81, "magnetic_order": "none"}, "notes_on_the_results": {"notes": ["Without the coupling, neither edge is a threefold level that lies clear of the other bands, so no split-off energy is given."]}, "run_times": {"this_property": ["r²SCAN+SOC single point with band energies (80 atoms, 2×2×2 k-mesh, with a search for the band edges over many further k-points): 83 s on 16 vCPUs (AMD EPYC)."]}}